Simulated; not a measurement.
{"formula": "RbCd(CO3)F", "space_group": "P-6c2", "property": "infrared spectrum", "method": {"name": "r²SCAN, from the harmonic vibrations at Γ and the Born charges", "program": "dft", "known_error": "In our tests of r²SCAN on 200 measured infrared and Raman lines of 41 crystals, half of the frequencies were within 1.6% and nine in ten within 7%, soft ones worst, but no intensity was compared with a measurement."}, "notes": ["By symmetry, the optical modes are 2A1′ + 4E″, seen in Raman spectra alone; 4A2″, seen in infrared spectra alone; 9E′, seen in both Raman and infrared spectra; and 3A1″ + 4A2′, seen in neither.", "Only a few kinds of bond are examined in naming a mode's motion, so it may also stretch others.", "The lines are at their harmonic, transverse frequencies. Stability away from Γ wasn't calculated. Intensities are areas, averaged over directions and for a mole of the formula as it's written. A relative one has the largest as 100, and is null where symmetry forbids the line. Brackets give the direction of the field that is absorbed. Only the main shares of the kinetic energy are given.", "The remaining notes are on the crystal's structure and ground state.", "The gap in r²SCAN is typically 20 to 30% too narrow, by our tests."], "structure": {"cell": {"a": 5.215, "c": 9.093}, "sites": [["Rb", "2a", 0, 0, 0], ["Cd", "2d", "1/3", "2/3", 0.25], ["C", "2f", "2/3", "1/3", 0.25], ["O", "6k", 0.3952, 0.1231, 0.25], ["F", "2c", "1/3", "2/3", 0]], "relaxed_in": "r²SCAN", "starting_structure": "a measured one from the Crystallography Open Database"}, "values": {"infrared_active_lines": 13, "strongest_line_cm-1": 1436, "its_intensity_km_per_mol": 2806, "total_intensity_km_per_mol": 3661, "highest_polar_longitudinal_frequency_cm-1": 1522, "lines": [{"frequency_cm-1": 65, "symmetry": "E′ (⊥ c)", "relative_intensity": 0, "raman_active": true, "kinetic_energy": "Cd 71%, O 23%"}, {"frequency_cm-1": 68, "symmetry": "E″", "relative_intensity": null, "raman_active": true, "kinetic_energy": "Rb 89%"}, {"frequency_cm-1": 96, "symmetry": "E′ (⊥ c)", "relative_intensity": 0, "raman_active": true, "kinetic_energy": "Rb 68%, Cd 25%"}, {"frequency_cm-1": 106, "symmetry": "A2″ (∥ c)", "relative_intensity": 0, "raman_active": false, "kinetic_energy": "Rb 50%, Cd 45%"}, {"frequency_cm-1": 113, "symmetry": "E″", "relative_intensity": null, "raman_active": true, "kinetic_energy": "F 70%, O 23%"}, {"frequency_cm-1": 121, "symmetry": "A2′", "relative_intensity": null, "raman_active": false, "kinetic_energy": "Rb 99%"}, {"frequency_cm-1": 137, "symmetry": "E′ (⊥ c)", "relative_intensity": 5, "raman_active": true, "kinetic_energy": "F 92%"}, {"frequency_cm-1": 139, "symmetry": "A1″", "relative_intensity": null, "raman_active": false, "kinetic_energy": "Cd 65%, O 28%"}, {"frequency_cm-1": 164, "symmetry": "A2″ (∥ c)", "relative_intensity": 5, "raman_active": false, "kinetic_energy": "O 57%, Rb 19%", "motion": "shifts CO₃ groups"}, {"frequency_cm-1": 177, "symmetry": "E″", "relative_intensity": null, "raman_active": true, "kinetic_energy": "O 95%", "motion": "turns CO₃ groups"}, {"frequency_cm-1": 191, "symmetry": "E″", "relative_intensity": null, "raman_active": true, "kinetic_energy": "O 76%, F 24%", "motion": "turns CO₃ groups"}, {"frequency_cm-1": 212, "symmetry": "A1″", "relative_intensity": null, "raman_active": false, "kinetic_energy": "O 50%, Cd 35%", "motion": "shifts CO₃ groups"}, {"frequency_cm-1": 224, "symmetry": "E′ (⊥ c)", "relative_intensity": 0, "raman_active": true, "kinetic_energy": "O 57%, Cd 29%", "motion": "shifts CO₃ groups"}, {"frequency_cm-1": 225, "symmetry": "E′ (⊥ c)", "relative_intensity": 11, "raman_active": true, "kinetic_energy": "O 57%, Cd 28%", "motion": "shifts CO₃ groups"}, {"frequency_cm-1": 247, "symmetry": "A2′", "relative_intensity": null, "raman_active": false, "kinetic_energy": "O 86%", "motion": "turns CO₃ groups"}, {"frequency_cm-1": 281, "symmetry": "A1′", "relative_intensity": null, "raman_active": true, "kinetic_energy": "O 100%", "motion": "turns CO₃ groups"}, {"frequency_cm-1": 338, "symmetry": "A2″ (∥ c)", "relative_intensity": 6, "raman_active": false, "kinetic_energy": "F 90%", "motion": "stretches Cd–F"}, {"frequency_cm-1": 388, "symmetry": "A2′", "relative_intensity": null, "raman_active": false, "kinetic_energy": "F 85%", "motion": "stretches Cd–F"}, {"frequency_cm-1": 728, "symmetry": "E′ (⊥ c)", "relative_intensity": 0, "raman_active": true, "kinetic_energy": "O 93%", "motion": "bends CO₃ groups"}, {"frequency_cm-1": 728, "symmetry": "E′ (⊥ c)", "relative_intensity": 1, "raman_active": true, "kinetic_energy": "O 93%", "motion": "bends CO₃ groups"}, {"frequency_cm-1": 838, "symmetry": "A2″ (∥ c)", "relative_intensity": 1, "raman_active": false, "kinetic_energy": "C 79%, O 21%", "motion": "bends CO₃ groups"}, {"frequency_cm-1": 845, "symmetry": "A1″", "relative_intensity": null, "raman_active": false, "kinetic_energy": "C 78%, O 22%", "motion": "bends CO₃ groups"}, {"frequency_cm-1": 1087, "symmetry": "A2′", "relative_intensity": null, "raman_active": false, "kinetic_energy": "O 100%", "motion": "stretches C–O symmetrically"}, {"frequency_cm-1": 1087, "symmetry": "A1′", "relative_intensity": null, "raman_active": true, "kinetic_energy": "O 100%", "motion": "stretches C–O symmetrically"}, {"frequency_cm-1": 1433, "symmetry": "E′ (⊥ c)", "relative_intensity": 0, "raman_active": true, "kinetic_energy": "C 73%, O 27%", "motion": "stretches C–O antisymmetrically"}, {"frequency_cm-1": 1436, "symmetry": "E′ (⊥ c)", "relative_intensity": 100, "raman_active": true, "kinetic_energy": "C 73%, O 27%", "motion": "stretches C–O antisymmetrically"}]}, "ground_state": {"method": "r²SCAN", "program": "dft", "energy_above_hull_meV_per_atom": 0, "magnetic_order": "none"}, "notes_on_the_results": {"notes": ["The Born charges, as means over directions and each element's atoms, are 1.25 for Rb, 2.38 for Cd, 2.13 for C, −1.51 for O and −1.24 for F. A line's dipole needn't follow from the mean Born charges, since their principal values run from 0.18 to 3.10 for C, from −2.52 to −0.70 for O and from −1.79 to −0.96 for F."]}, "run_times": {"this_property": ["r²SCAN DFPT Γ-point phonons, permittivity and Born charges with their ground state (14 atoms, 75 k-points, further k-points of its own for the field's response): 35 s on 16 vCPUs (AMD EPYC)."]}}